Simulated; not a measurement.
{"formula": "CoPt3", "space_group": "P4/mmm", "property": "relaxed structure and formation energy", "method": {"name": "r²SCAN", "program": "our DFT code", "known_error": "On magnetic metals in our tests, it missed measured formation enthalpies by 0.08 eV per atom and volumes by 2% on average. Its competing phases and elements may have used one too. Put on one zero, their energies agreed within 0.13 meV per atom in nine of ten, but about one magnetic run in fifty ended in another state."}, "notes": ["A learned potential took the relaxation's first steps, and DFT finished it. No distortion of lower symmetry was looked for, except any that an order of spins or orbitals brings, so the crystal may be unstable against one.", "The values with spin–orbit coupling rest on a further run, with no atom moved and the spins started along c. All the others leave it out. In our tests on six compounds, our DFT code and VASP differed by 0.01 eV per atom on average in the coupling's effect on the formation energy.", "The hull is built from a list of measured and predicted phases of these elements, in the same method. Most of those were relaxed by a learned potential and then loosely by DFT, which in a few left the potential's cell as it was.", "In our tests the cohesive energies of 22 transition metals missed by 0.4 eV per atom on average, and a compound carries its elements' errors in proportion.", "The states at the Fermi level are averaged over about 0.1 eV.", "A label such as Pt1 counts that element's sites, in the structure's order.", "The formation energy is relative to ferromagnetic fcc Co (lower in r²SCAN than its usual form) and fcc Pt.", "r²SCAN puts the magnetic metals Cr, Fe and Co too low in energy beside many of their compounds, so one that has been made can seem unstable, most of all where that element is among its competing phases. In our tests, the formation energies of CoSb, Co₂P, Zr₂Co, HfCo₂, FeGe, FeSi and Cr₃Si lay about 0.1 to 0.2 eV per atom above measured ones, but those of Pt's alloys with Cr or Fe (CrPt₃, FePt, FePt₃ and Fe₃Pt) lay about as far below.", "r²SCAN can give a metal moments that are too large, or that the real one lacks, and can choose the wrong order."], "values": {"formation_energy_eV_per_atom": -0.111, "energy_above_hull_meV_per_atom": 23, "cohesive_energy_eV_per_atom": 5.55, "band_gap_eV": 0.0, "states_at_fermi_level_per_eV_per_atom": 0.77, "unenhanced_sommerfeld_coefficient_mJ_per_K2_per_mol_of_atoms": 1.8, "density_g_per_cm3": 18.67, "volume_Å3_per_atom": 14.32, "magnetic_order": "ferromagnetic", "kind_of_order_is_decided_in_this_method": true, "net_moment_μB_per_formula_unit": 3.06, "formation_energy_with_spin_orbit_eV_per_atom": -0.099, "band_gap_with_spin_orbit_eV": 0.0, "states_at_fermi_level_with_spin_orbit_per_eV_per_atom": 0.81, "dimensions_of_bonding": 3, "is_polar": false, "nearest_neighbours_Å": {"Co–Pt": 2.63, "Pt–Pt": 2.72}, "neighbours": {"Co": "8 Pt at 2.63 Å and 4 Co at 2.72 Å [cuboctahedron]", "Pt1": "12 Pt (4 at 2.72 and 8 at 2.83 Å) [cuboctahedron]", "Pt2": "4 Co at 2.63 Å and 8 Pt (4 at 2.72 and 4 at 2.83 Å) [cuboctahedron]"}, "lowest_mixture_of_other_formulas": [{"formula": "Co2Pt7", "space_group": "Fmmm", "share_of_atoms": 0.75, "formation_energy_eV_per_atom": -0.123, "structure_is_by_analogy": true}, {"formula": "CoPt2", "space_group": "I4/mmm", "share_of_atoms": 0.25, "formation_energy_eV_per_atom": -0.152, "structure_is_from": "Alexandria"}], "energy_above_that_mixture_meV_per_atom": 19}, "measured": ["Measured on Co0.25Pt0.75 (Pm-3m): saturation moment per atom 0.7 μB.", "Measured on Co0.25Pt0.75 (Pm-3m): saturation moment per atom 0.61 μB.", "Measured on CoPt3 (Pm-3m): volume 14.06 Å³/atom (diffraction)."], "structure": {"cell": {"a": 2.722, "c": 7.73}, "sites": [["Co", "1a", 0, 0, 0], ["Pt", "1b", 0, 0, 0.5], ["Pt", "2h", 0.5, 0.5, 0.231]], "relaxed_in": "r²SCAN", "before_relaxation": {"source": "a calculated one from the Alexandria database", "space_group": "P4/mmm", "cell": {"a": 2.74, "c": 7.783}, "sites": [["Co", "1a", 0, 0, 0], ["Pt", "1b", 0, 0, 0.5], ["Pt", "2h", 0.5, 0.5, 0.2303]]}}, "notes_on_the_results": {"notes": ["The crystal lies 23 meV per atom above another structure of this formula, a measured one (COD 1524398) in space group Pm-3m. That structure has a formation energy of −0.134 eV per atom and 14.5 Å³ per atom, and is listed with 4 atoms in its primitive cell. On its own mesh of k-points, that structure's gap is zero in r²SCAN.", "The relaxed crystal is itself among the listed phases, one from Alexandria."]}, "run_times": {"relaxation_and_ground_state": ["The learned potential PET-OMat, first guess at the structure, which DFT may not use (4 atoms): 12 s on 4 vCPUs (AMD EPYC).", "Our DFT code, r²SCAN single point, 13 runs: from 6 s (4 atoms, 768 k-points, light settings) to 49 s (16 atoms, 196 k-points, spin-polarised, light settings) on 4 vCPUs (AMD EPYC), summing to 3.4 min.", "Our DFT code, r²SCAN single point, 6 runs (spin-polarised): from 20 s (16 atoms, 192 k-points, light settings) to 62 s (16 atoms, 1,156 k-points) on 16 vCPUs (AMD EPYC), summing to 3.0 min.", "Our DFT code, r²SCAN relaxation (4 atoms, 726 k-points, spin-polarised, 5 steps): 13 s on 4 vCPUs (AMD EPYC).", "Our DFT code, r²SCAN relaxation, 5 runs (spin-polarised): from 18 s (8 atoms, 336 k-points, 5 steps) to 37 s (8 atoms, 2,312 k-points, 4 steps) on 16 vCPUs (AMD EPYC), summing to 2.1 min.", "Our DFT code, r²SCAN single point (4 atoms, 768 k-points, spin-polarised, light settings): 20 s on 4 vCPUs (AMD EPYC).", "Our DFT code, r²SCAN single point with band energies (4 atoms, 4,624 k-points, bands at 333 k-points, spin-polarised): 16 s on 16 vCPUs (AMD EPYC).", "Our DFT code, r²SCAN single point with density of states (4 atoms, 2,250 k-points, spin-polarised): 27 s on 4 vCPUs (AMD EPYC).", "Our DFT code, r²SCAN+SOC single point with density of states (4 atoms, 2,250 k-points): 80 s on 16 vCPUs (AMD EPYC).", "Together these used 2.1 vCPU-hours."]}}